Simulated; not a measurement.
{"formula": "Cu2TeS3", "space_group": "Cc", "property": "surface energy and band edges", "of": {"face": "(0 2 1)", "terminations": ["half a plane of S, with Cu at 0.18 Å and S at 0.79 Å beneath it as cut", "half a plane of S, with Cu at 0.29 Å beneath it as cut"]}, "method": {"name": "r²SCAN on a slab, with HSE06 for the band edges that are marked so", "program": "dft", "known_error": "We haven't tested such a face's values against measurement."}, "notes": ["The cut leaves half of one plane on each side, and a face that ends in a whole plane can have very different values.", "The cut breaks 8.9 Cu–S (2.27 to 2.36 Å) and 0.9 Te–S (2.39 Å) bonds per nm², for the two new faces together.", "The slab's two sides differ, so its energy and stress are their means, and any pair of numbers is in the order of the terminations.", "The slab is bare and stoichiometric. A learned potential (PET-OMat) chose its cut and starting positions, from which r²SCAN relaxed it, with its middle held. A reconstruction may have been missed.", "The values leave out spin–orbit coupling.", "The remaining notes are on the crystal's structure and ground state.", "r²SCAN puts Cu's and Ag's filled d levels too high, so such a compound's gap is typically 0.6 to 1.1 eV too narrow, and can close."], "caution": "Some of these results are doubtful; see the notes after them.", "structure": {"cell": {"a": 6.412, "b": 10.98, "c": 7.232, "beta": 108.11}, "sites": [["Cu", "4a", 0, 0.0588, 0], ["Cu", "4a", 0.0409, 0.2603, 0.5118], ["Te", "4a", 0.0145, 0.3691, 0.975], ["S", "4a", 0.3651, 0.058, 0.04], ["S", "4a", 0.4012, 0.3977, 0.1589], ["S", "4a", 0.4087, 0.281, 0.6783]], "relaxed_in": "r²SCAN", "starting_structure": "a calculated one from the Alexandria database", "slab": {"atoms": 120, "thickness_A": 21.4, "surface_cell": {"a": 6.41, "b": 17.7, "gamma": 83.8}}}, "values": {"mean_surface_energy_J_per_m2": 0.27, "ionisation_energy_eV": null, "electron_affinity_eV": null, "mean_tensile_surface_stress_averaged_over_directions_N_per_m": 0.1, "outer_atoms_move_out_from_slab_middle_A": [{"S": -0.12}, {"S": 0.11}]}, "ground_state": {"method": "r²SCAN", "program": "dft", "energy_above_hull_meV_per_atom": 57, "magnetic_order": "none"}, "notes_on_the_results": {"notes": ["Once relaxed, the slab seems to have an electric field inside, which tilts its levels from one face to the other. So its levels are unreliable, and aren't given as values.", "Relaxing forms new S–S bonds of 2.07 Å.", "It moves Cu atoms by up to 1.6 Å, so the values are of a face that has rearranged, and may no longer end as it was cut.", "The slab has a gap of at most 0.3 eV, because its faces have states of their own or charge passes between them. Moments or a larger reconstruction could widen the gap and lower the energy.", "Another cut of this face gives 0.21 J/m², as the mean of its two sides."]}, "run_times": {"this_property": ["The learned potential PET-OMat, first guess at the structure, which DFT may not use (12 atoms): 9 s on 4 vCPUs (AMD EPYC).", "The learned potential PET-OMat, screening and relaxations of candidate slabs, 4 runs (at most 128 atoms): from 57 s (1 face) to 5.8 min (14 faces) on 16 vCPUs, summing to 9.6 min.", "r²SCAN single point, 29 runs: from 11 s (36 atoms, 6 k-points, cell with vacuum) to 8.5 min (120 atoms, 36 k-points, cell with vacuum) on 16 vCPUs (AMD EPYC), summing to 53 min.", "r²SCAN single point, 5 runs: from 22 s (12 atoms, 5×5×5 k-mesh) to 48 s (12 atoms, 160 k-points) on 4 vCPUs (AMD EPYC), summing to 2.7 min.", "r²SCAN relaxation in a fixed cell, 10 runs (cell with vacuum): from 28 s (24 atoms, 16 k-points, 7 steps) to 11 min (120 atoms, 18 k-points, 7 steps) on 16 vCPUs, summing to 29 min.", "r²SCAN single point with band energies, 3 runs (cell with vacuum): from 44 s (36 atoms, 20 k-points, bands at 20 k-points) to 12 min (120 atoms, 36 k-points, bands at 17 k-points) on 16 vCPUs (AMD EPYC), summing to 15 min.", "r²SCAN single point with band energies, 2 runs (12 atoms, bands at 1 k-point): 15 s (63 k-points) and 20 s (100 k-points) on 4 vCPUs (AMD EPYC).", "HSE06 single point with band energies (12 atoms, 63 k-points, bands at 5 k-points): 31 s on 16 vCPUs (AMD EPYC).", "HSE06 single point, 4 runs (cell with vacuum): from 57 s (24 atoms, 9 k-points) to 19 min (72 atoms, 8 k-points) on 16 vCPUs (AMD EPYC), summing to 23 min.", "Together these used 35 vCPU-hours.", "These runs were for 7 cuts of its faces together."]}}